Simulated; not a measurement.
{"series": "Capture at the (+2/+1) level of Zr_Si in α-quartz SiO₂, alone and with a neighbouring defect", "what_changes": "the neighbour", "about": "These values are gathered from the members' own records, and the series may have further members that aren't given here. A pair of members is compared in the methods that have both. The methods disagree on it if two put it in opposite orders, each by more than any stated margin, and it's otherwise too close to tell if one is within that margin. Signs are counted likewise. A percentage is null where the mean size is within the margin. Agreement between methods doesn't show that they're right.", "quantities": [{"quantity": "the level above the valence band, in eV", "methods_and_checks": ["DFT, in supercells of 120 to 224 sites, with the screened hybrid HSE06, r²SCAN with 1/ε∞ of exact exchange (DD-r²SCAN), the middle-range hybrid HISS and plain r²SCAN. Each has its own band edges and its own curves, along the line between the two charges' minima. A small v is a vacancy. HSE06's levels passed their lab check, missing 55 measured ones, mostly in Si, Ge and GaN, by 0.13 eV on average (10% of the gap), while HISS's and r²SCAN's failed it. HSE06's differences within a host missed by 0.14 eV, nearly their own mean size, its only three in oxides were about 0.4 eV too shallow, and no gate oxide or silicon nitride was checked."], "members": [{"member": "C_O–Zr_Si", "note": "Its own record has further notes. In C_O–Zr_Si(+2), Zr has left its site. In C_O–Zr_Si(+1), Zr has left its site.", "HSE06": 2.44, "DD-r²SCAN": 3.94, "HISS": 3.06, "r²SCAN": 1.54}, {"member": "N_O–Zr_Si", "note": "Its own record has further notes. In N_O–Zr_Si(+2), Zr has left its site. In N_O–Zr_Si(+1), Zr has left its site.", "HSE06": 1.57, "DD-r²SCAN": 3.23, "HISS": 2.22, "r²SCAN": 0.73}, {"member": "Zr_Si–O_i", "note": "Its own record has further notes. In Zr_Si–O_i(+2), Zr has left its site. In Zr_Si–O_i(+1), Zr has left its site.", "HSE06": 0.93, "DD-r²SCAN": 2.55, "HISS": 1.47, "r²SCAN": 0.14}, {"member": "Zr_Si–Cu_i", "note": "Its own record has further notes.", "HSE06": 1.54, "DD-r²SCAN": 3.62, "HISS": 2.15, "r²SCAN": 0.7}], "agreement": {"margin": 0.03, "all methods": {"on_each_member's_sign": {"agree": 4, "disagree": 0}, "on_each_pair's_order": {"agree": 5, "disagree": 1}}, "DD-r²SCAN against HSE06": {"on_each_member's_sign": {"agree": 4, "disagree": 0}, "on_each_pair's_order": {"agree": 5, "disagree": 0, "too_close_to_tell": 1}, "mean_difference": 1.71, "mean_absolute_difference_as_percent_of_the_mean_size": 105.9, "mean_absolute_difference_in_changes_between_members_as_percent_of_their_mean_size": 39.0}, "HISS against HSE06": {"on_each_member's_sign": {"agree": 4, "disagree": 0}, "on_each_pair's_order": {"agree": 5, "disagree": 0, "too_close_to_tell": 1}, "mean_difference": 0.605, "mean_absolute_difference_as_percent_of_the_mean_size": 37.3, "mean_absolute_difference_in_changes_between_members_as_percent_of_their_mean_size": 7.5}, "r²SCAN against HSE06": {"on_each_member's_sign": {"agree": 4, "disagree": 0}, "on_each_pair's_order": {"agree": 5, "disagree": 0, "too_close_to_tell": 1}, "mean_difference": -0.843, "mean_absolute_difference_as_percent_of_the_mean_size": 52.0, "mean_absolute_difference_in_changes_between_members_as_percent_of_their_mean_size": 7.2}}}, {"quantity": "the mean of the two charges' relaxation energies, in eV", "methods_and_checks": ["DFT, in supercells of 120 to 224 sites, with the screened hybrid HSE06, r²SCAN with 1/ε∞ of exact exchange (DD-r²SCAN), the middle-range hybrid HISS and plain r²SCAN. Each has its own band edges and its own curves, along the line between the two charges' minima. A small v is a vacancy. These missed their lab check: 20 in HSE06, mostly in GaN, were too large by 0.17 eV on average (53% of their mean), as an offset and not a factor, though changes within a host were good to 28%."], "members": [{"member": "C_O–Zr_Si", "note": "Its own record has further notes. In C_O–Zr_Si(+2), Zr has left its site. In C_O–Zr_Si(+1), Zr has left its site.", "HSE06": 1.33, "DD-r²SCAN": 1.46, "HISS": 1.43, "r²SCAN": 1.26}, {"member": "N_O–Zr_Si", "note": "Its own record has further notes. In N_O–Zr_Si(+2), Zr has left its site. In N_O–Zr_Si(+1), Zr has left its site.", "HSE06": 1.55, "DD-r²SCAN": 1.68, "HISS": 1.64, "r²SCAN": 1.45}, {"member": "Zr_Si–O_i", "note": "Its own record has further notes. In Zr_Si–O_i(+2), Zr has left its site. In Zr_Si–O_i(+1), Zr has left its site. HSE06's, HISS's and r²SCAN's rest on an extended curve.", "HSE06": 2.15, "DD-r²SCAN": 2.44, "HISS": 2.39}, {"member": "Zr_Si–Cu_i", "note": "Its own record has further notes. r²SCAN's rests on an extended curve.", "HSE06": 1.44, "DD-r²SCAN": 1.52, "HISS": 1.53, "r²SCAN": 1.31}]}, {"quantity": "the classical barrier to capturing a hole, in eV, where the level is in the gap and the curves give one under 2.5", "methods_and_checks": ["DFT, in supercells of 120 to 224 sites, with the screened hybrid HSE06, r²SCAN with 1/ε∞ of exact exchange (DD-r²SCAN), the middle-range hybrid HISS and plain r²SCAN. Each has its own band edges and its own curves, along the line between the two charges' minima. A small v is a vacancy. These missed their lab check: half of 16 in HSE06 were 0.12 to 2.3 eV where the measured activation energy is under 0.09, so a high one doesn't show that the real capture is slow."], "members": [{"member": "C_O–Zr_Si", "note": "Its own record has further notes. In C_O–Zr_Si(+2), Zr has left its site. In C_O–Zr_Si(+1), Zr has left its site.", "r²SCAN": 0.02}, {"member": "N_O–Zr_Si", "note": "Its own record has further notes. In N_O–Zr_Si(+2), Zr has left its site. In N_O–Zr_Si(+1), Zr has left its site.", "HSE06": 0.0, "HISS": 0.05}, {"member": "Zr_Si–O_i", "note": "Its own record has further notes. In Zr_Si–O_i(+2), Zr has left its site. In Zr_Si–O_i(+1), Zr has left its site. r²SCAN's rests on an extended curve.", "DD-r²SCAN": 0.01}, {"member": "Zr_Si–Cu_i", "note": "Its own record has further notes. DD-r²SCAN's rests on an extended curve.", "HSE06": 0.01, "r²SCAN": 0.08}]}]}